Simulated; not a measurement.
{"material": "Hf0.5Zr0.5O2 with Ce on 3.12% of the cation sites, stress-free", "series": ["Hf0.5Zr0.5O2 with 1 X on cation sites, in a cell of 32 formula units, stress-free: the element X changes", "Fluorite oxides with 1 Ce on cation sites, in a cell of 32 formula units, stress-free: the host changes", "Hf0.5Zr0.5O2 with n Ce on cation sites, in a cell of 32 formula units, stress-free: the number n changes"], "method": "Plane-wave PAW DFT in our DFT code, with static nuclei, in a neutral periodic cell of 32 formula units, Zr16Hf15CeO64. Structures were searched with the learned potential PET-MAD, which also proposed the steps, and relaxed on r²SCAN+rVV10's forces at the k-point (¼, ¼, ¼). Values in r²SCAN, PBEsol and LDA are each relaxed again in that functional, on its own lattice, and HSE06's are single points on the r²SCAN+rVV10 structures. Energies, gaps and charges are taken on four k-points that include Γ, after a search for lower electronic states, which also tries spin in the main method, and in the others if the gap is narrow. A gap is between the last filled and the first empty level there, a defect's included. The smooth cutoff is centred at 570 eV, or 510 eV in HSE06. The cell's edges are free and its angles held, but for the monoclinic phase's own. The polar phase's long axis is a, its polar and spacer layers alternate along b, and its polar axis is c. Space groups are those of the pure oxides. Each phase was tested for a plateau by relaxing its atoms further, towards 0.001 eV/Å, and then its cell if they moved, and any fall of over 0.5 meV per formula unit was kept. The cations are in one fixed quasi-random arrangement. Coordinations are Hoppe's effective ones, with their weighted bond lengths. The search for the tetragonal phase leans against forms in which Hf and Zr lose their eighth bond, and of two searches for a sevenfold phase, one that keeps it whole is preferred to one that half collapses. Two cells' levels are lined up by the mean electrostatic potential at their O atoms. There is no vibrational, surface or interface energy.", "known_errors": ["The checks against measurements give mean differences, for r²SCAN+rVV10 unless another method is named. Our marks were set beforehand. A value's is in brackets, and changes between compositions or stresses have to be within 50% of their size, with 80% going the right way.", "The polar phase's lattice constants, against measured ones of HfO2 with Ce, Y or Zr and of ZrO2: 0.6% off on 16 values (mark 1%). This met our marks.", "The HSE06 gap, against a film of Hf0.5Zr0.5O2: 6% too high on 1 value (mark 10%). This met our marks.", "The tetragonal phase's energy over the monoclinic's at 0 K, against the heats of that change in hot HfO2 and ZrO2: 28% too high on 2 values (mark 30%); the change is 98% off. This missed our marks.", "Whether the dopants with which one lab found a high remanent polarisation (Y, La, Sr, Ba, Nd, Sm and Er) favour polar over monoclinic HfO2, at 6.25%, more than those with a low one (Al, Ga, In, Mg, Co and Ni): 42 of 42 pairs go the right way. This met our marks. The order within either group wasn't tested.", "Which way HfO2's phases move with more Y, Sr, Ba, Mg or Ce, against experiment: 5 of 6 go the right way. This met our marks. The wrong one is Mg's.", "Other dopants weren't checked, nor the effects of vacancies or strain.", "VASP's r²SCAN+rVV10 differs by 6% on 23 energies (of 36 meV per formula unit on average).", "In undoped crystals, on 33 energies (of 47 meV per formula unit on average), the differences from the RPA are 6% for r²SCAN+rVV10, 33% for r²SCAN, 13% for PBEsol, 35% for LDA and 50% for HSE06.", "A doped cell's stress-free phases are searched twice, the second time harder. So a lower form may remain.", "Another quasi-random arrangement of the dopants changed 84 energies between phases by 24% on average, and 28 meV per formula unit at most."], "doubts": ["Some of these results are doubtful; see the notes after them."], "energy_over_the_polar_phase_meV_per_formula_unit": {"monoclinic (P2₁/c)": {"r²SCAN+rVV10": -31.6, "r²SCAN": -48.5, "PBEsol": -49.4, "LDA": -36.7, "HSE06": -58.9, "methods_agree_on_the_sign": "yes"}, "antipolar orthorhombic (Pbca)": {"r²SCAN+rVV10": -15.2, "r²SCAN": -11.3, "PBEsol": -12.3, "LDA": -14.2, "HSE06": -8.8, "methods_agree_on_the_sign": "yes"}, "tetragonal (P4₂/nmc)": {"r²SCAN+rVV10": 46.4, "r²SCAN": 49.5, "PBEsol": 42.6, "LDA": 30.0, "HSE06": 47.6, "methods_agree_on_the_sign": "yes"}, "non-polar orthorhombic (Pbcn)": {"r²SCAN+rVV10": 87.5, "r²SCAN": 47.0, "PBEsol": 84.9, "HSE06": 21.3, "methods_agree_on_the_sign": "yes among these, but there is no value in LDA"}}, "lowest_of_these": {"r²SCAN+rVV10": "monoclinic", "r²SCAN": "monoclinic", "PBEsol": "monoclinic", "LDA": "monoclinic", "HSE06": "monoclinic"}, "changes": {"from": "Hf0.5Zr0.5O2, stress-free", "the monoclinic (P2₁/c) phase's energy over the polar phase's, in meV per formula unit": {"r²SCAN+rVV10": 7.3, "r²SCAN": 7.2, "PBEsol": 7.0, "LDA": 7.5, "HSE06": 6.7, "methods_agree_on_the_sign": "yes"}, "the antipolar orthorhombic (Pbca) phase's energy over the polar phase's, in meV per formula unit": {"r²SCAN+rVV10": 1.6, "r²SCAN": 1.7, "PBEsol": 1.7, "LDA": 1.7, "HSE06": 1.7, "methods_agree_on_the_sign": "too close to tell"}, "the tetragonal (P4₂/nmc) phase's energy over the polar phase's, in meV per formula unit": {"r²SCAN+rVV10": -7.5, "r²SCAN": -6.9, "PBEsol": -7.9, "LDA": -9.2, "HSE06": -6.6, "methods_agree_on_the_sign": "yes"}, "the non-polar orthorhombic (Pbcn) phase's energy over the polar phase's, in meV per formula unit": {"r²SCAN+rVV10": -0.8, "r²SCAN": 0.5, "PBEsol": -0.6, "HSE06": 1.8, "methods_agree_on_the_sign": "too close to tell among these, but there is no value in LDA"}, "the polar phase's gap, in eV": {"r²SCAN+rVV10": -2.16, "r²SCAN": -2.21, "PBEsol": -1.9, "LDA": -1.86, "HSE06": -1.67, "methods_agree_on_the_sign": "yes"}, "the polar phase's last filled and first empty levels, in eV": {"HSE06": [0.0, -1.67]}}, "phases": {"polar orthorhombic (Pca2₁)": {"search": "PET-MAD relaxed 51 starts, of which 51 kept this phase, and r²SCAN+rVV10 refined 2.", "r²SCAN+rVV10": {"a_b_c_A": [5.261, 5.054, 5.078], "volume_per_cation_site_A3": 33.75, "by_element": {"Ce": {"coordination": 6.7, "bond_A": 2.259, "bader_charge_e": 2.41}, "Hf": {"coordination": 6.8, "bond_A": 2.135, "bader_charge_e": 2.73}, "Zr": {"coordination": 6.8, "bond_A": 2.146, "bader_charge_e": 2.69}, "O": {"coordination": 3.4, "bond_A": 2.142, "bader_charge_e": -1.35}}, "mean_anion_shifts_from_fluorite_A": {"tetragonal_along_a": 0.353, "polar_along_c": 0.284, "antipolar_along_c": 0.281}, "rms_shift_from_the_pure_phase_A": 0.05}, "r²SCAN": {"a_b_c_A": [5.277, 5.065, 5.093]}, "PBEsol": {"a_b_c_A": [5.252, 5.049, 5.071]}, "LDA": {"a_b_c_A": [5.206, 5.012, 5.029]}, "gap_eV": {"r²SCAN+rVV10": 2.42, "r²SCAN": 2.37, "PBEsol": 2.13, "LDA": 2.19, "HSE06": 4.05}}, "monoclinic (P2₁/c)": {"search": "PET-MAD relaxed 51 starts, of which 51 kept this phase, and r²SCAN+rVV10 refined 2.", "r²SCAN+rVV10": {"a_b_c_A": [5.284, 5.124, 5.221], "angles_deg": [90.0, 90.0, 99.1], "volume_per_cation_site_A3": 34.89, "by_element": {"Ce": {"coordination": 6.7, "bond_A": 2.247, "bader_charge_e": 2.41}, "Hf": {"coordination": 6.7, "bond_A": 2.13, "bader_charge_e": 2.72}, "Zr": {"coordination": 6.7, "bond_A": 2.142, "bader_charge_e": 2.68}, "O": {"coordination": 3.4, "bond_A": 2.139, "bader_charge_e": -1.35}}}, "r²SCAN": {"a_b_c_A": [5.325, 5.149, 5.214], "angles_deg": [90.0, 90.0, 99.4]}, "PBEsol": {"a_b_c_A": [5.295, 5.127, 5.205], "angles_deg": [90.0, 90.0, 99.5]}, "LDA": {"a_b_c_A": [5.237, 5.082, 5.173], "angles_deg": [90.0, 90.0, 99.4]}, "gap_eV": {"r²SCAN+rVV10": 2.49, "r²SCAN": 2.44, "PBEsol": 2.2, "LDA": 2.27, "HSE06": 4.11}, "last_filled_and_first_empty_levels'_shifts_from_the_polar_phase_eV": {"HSE06": [0.01, 0.07]}}, "antipolar orthorhombic (Pbca)": {"search": "PET-MAD relaxed 51 starts, of which 51 kept this phase, and r²SCAN+rVV10 refined 2.", "r²SCAN+rVV10": {"a_b_c_A": [5.249, 5.028, 5.079], "volume_per_cation_site_A3": 33.51, "by_element": {"Ce": {"coordination": 6.8, "bond_A": 2.26, "bader_charge_e": 2.41}, "Hf": {"coordination": 6.9, "bond_A": 2.137, "bader_charge_e": 2.73}, "Zr": {"coordination": 6.8, "bond_A": 2.149, "bader_charge_e": 2.69}, "O": {"coordination": 3.4, "bond_A": 2.144, "bader_charge_e": -1.35}}}, "r²SCAN": {"a_b_c_A": [5.259, 5.042, 5.094]}, "PBEsol": {"a_b_c_A": [5.242, 5.022, 5.072]}, "LDA": {"a_b_c_A": [5.202, 4.984, 5.03]}, "gap_eV": {"r²SCAN+rVV10": 2.54, "r²SCAN": 2.48, "PBEsol": 2.25, "LDA": 2.33, "HSE06": 4.16}, "last_filled_and_first_empty_levels'_shifts_from_the_polar_phase_eV": {"HSE06": [-0.12, -0.01]}}, "tetragonal (P4₂/nmc)": {"search": "PET-MAD relaxed 51 starts, of which 51 kept this phase, and r²SCAN+rVV10 refined 2.", "r²SCAN+rVV10": {"a_b_c_A": [5.199, 5.075, 5.077], "volume_per_cation_site_A3": 33.49, "by_element": {"Ce": {"coordination": 7.6, "bond_A": 2.288, "bader_charge_e": 2.42}, "Hf": {"coordination": 6.6, "bond_A": 2.14, "bader_charge_e": 2.74}, "Zr": {"coordination": 6.7, "bond_A": 2.156, "bader_charge_e": 2.7}, "O": {"coordination": 3.3, "bond_A": 2.152, "bader_charge_e": -1.35}}, "rms_shift_from_the_pure_phase_A": 0.04, "share_of_Hf_and_Zr_with_eight_bonds_of_those_that_vacancies_allow": 1}, "r²SCAN": {"a_b_c_A": [5.223, 5.087, 5.088]}, "PBEsol": {"a_b_c_A": [5.181, 5.068, 5.069]}, "LDA": {"a_b_c_A": [5.114, 5.028, 5.03]}, "gap_eV": {"r²SCAN+rVV10": 2.8, "r²SCAN": 2.74, "PBEsol": 2.5, "LDA": 2.57, "HSE06": 4.35}, "last_filled_and_first_empty_levels'_shifts_from_the_polar_phase_eV": {"HSE06": [-0.2, 0.1]}}, "non-polar orthorhombic (Pbcn)": {"search": "PET-MAD relaxed 51 starts, of which 51 kept this phase, and r²SCAN+rVV10 refined 2.", "r²SCAN+rVV10": {"a_b_c_A": [5.68, 4.978, 5.208], "volume_per_cation_site_A3": 36.81, "by_element": {"Ce": {"coordination": 5.8, "bond_A": 2.231, "bader_charge_e": 2.43}, "Hf": {"coordination": 5.8, "bond_A": 2.083, "bader_charge_e": 2.74}, "Zr": {"coordination": 5.8, "bond_A": 2.096, "bader_charge_e": 2.7}, "O": {"coordination": 2.9, "bond_A": 2.092, "bader_charge_e": -1.35}}}, "r²SCAN": {"a_b_c_A": [5.73, 4.968, 5.235]}, "PBEsol": {"a_b_c_A": [5.687, 4.968, 5.204]}, "gap_eV": {"r²SCAN+rVV10": 2.55, "r²SCAN": 2.54, "PBEsol": 2.31, "HSE06": 4.25}, "last_filled_and_first_empty_levels'_shifts_from_the_polar_phase_eV": {"HSE06": [-0.34, -0.13]}}}, "r²SCAN+rVV10_structure_of_the_polar_phase": {"cell_A": [[10.522, 0.0, 0.0], [0.0, 10.108, 0.0], [0.0, 0.0, 10.155]], "fractional_positions": {"Ce": "0.0104 0.0020 0.0044", "Hf": "0.0162 0.0095 0.5001; 0.9837 0.2414 0.7498; 0.0173 0.5091 0.5003; 0.9837 0.7386 0.2524; 0.2659 0.2427 0.5007; 0.2674 0.7418 0.5005; 0.4838 0.2431 0.2503; 0.4841 0.2412 0.7506; 0.5159 0.5084 0.9998; 0.5160 0.5087 0.4998; 0.4843 0.7415 0.2497; 0.7331 0.0095 0.7490; 0.7636 0.2443 0.0003; 0.7660 0.2415 0.5008; 0.7644 0.7381 0.9978", "Zr": "0.9851 0.2455 0.2534; 0.0144 0.5089 0.9989; 0.9843 0.7391 0.7453; 0.2378 0.0084 0.2542; 0.2348 0.0100 0.7471; 0.2660 0.2415 0.9991; 0.2353 0.5094 0.2499; 0.2347 0.5076 0.7499; 0.2677 0.7390 0.9993; 0.5162 0.0083 0.9999; 0.5159 0.0099 0.4991; 0.4853 0.7416 0.7493; 0.7341 0.0104 0.2496; 0.7333 0.5092 0.2504; 0.7336 0.5068 0.7480; 0.7654 0.7429 0.5000", "O": "0.1365 0.1467 0.1302; 0.1169 0.1454 0.3779; 0.1322 0.1461 0.6238; 0.1213 0.1508 0.8713; 0.0655 0.4133 0.1826; 0.1826 0.4103 0.4318; 0.0648 0.4108 0.6807; 0.1845 0.4124 0.9335; 0.1330 0.6466 0.1259; 0.1171 0.6460 0.3765; 0.1350 0.6437 0.6235; 0.1162 0.6431 0.8737; 0.0727 0.9072 0.1967; 0.1867 0.9132 0.4395; 0.0642 0.9120 0.6820; 0.1891 0.9063 0.9259; 0.3856 0.1069 0.1264; 0.3676 0.1095 0.3766; 0.3840 0.1077 0.6249; 0.3678 0.1050 0.8748; 0.3171 0.3408 0.1817; 0.4322 0.3425 0.4298; 0.3154 0.3384 0.6808; 0.4337 0.3410 0.9289; 0.3852 0.6054 0.1251; 0.3671 0.6075 0.3752; 0.3841 0.6056 0.6240; 0.3682 0.6042 0.8750; 0.3194 0.8402 0.1802; 0.4337 0.8414 0.4283; 0.3173 0.8393 0.6793; 0.4365 0.8383 0.9310; 0.6326 0.1470 0.1254; 0.6167 0.1475 0.3755; 0.6341 0.1457 0.6257; 0.6149 0.1447 0.8751; 0.5653 0.4108 0.1794; 0.6829 0.4107 0.4322; 0.5642 0.4093 0.6795; 0.6817 0.4103 0.9306; 0.6331 0.6461 0.1256; 0.6150 0.6454 0.3757; 0.6333 0.6436 0.6250; 0.6165 0.6439 0.8761; 0.5688 0.9095 0.1816; 0.6841 0.9116 0.4299; 0.5664 0.9115 0.6802; 0.6866 0.9104 0.9294; 0.8778 0.1158 0.1304; 0.8668 0.1067 0.3777; 0.8838 0.1052 0.6251; 0.8590 0.1132 0.8710; 0.8162 0.3452 0.1787; 0.9319 0.3423 0.4322; 0.8161 0.3390 0.6796; 0.9340 0.3388 0.9309; 0.8823 0.6088 0.1243; 0.8675 0.6069 0.3744; 0.8836 0.6045 0.6226; 0.8645 0.6009 0.8737; 0.8241 0.8473 0.1714; 0.9339 0.8406 0.4303; 0.8152 0.8405 0.6795; 0.9309 0.8269 0.9239"}}, "notes_on_the_results": {"doubts": ["In LDA, the Pbcn phase relaxed to a structure nearer to the tetragonal phase. It ended 0.06 Å rms from the pure tetragonal phase, with 0 atoms over 0.7 Å from its sites, and 4% of the way to the polar phase."]}, "run_times": ["one phase's search with PET-MAD, and its r²SCAN+rVV10 relaxations in our DFT code, 5 runs (96 atoms): 164 to 216 s each on 4 vCPUs (AMD EPYC).", "one phase's search with PET-MAD, and its r²SCAN+rVV10 relaxations in our DFT code, 5 runs (96 atoms): 150 to 302 s each on 8 vCPUs (AMD EPYC).", "tighter r²SCAN+rVV10 relaxations of the phases in our DFT code, 5 runs (96 atoms): 82 to 148 s each on 8 vCPUs (AMD EPYC).", "r²SCAN+rVV10 single points in our DFT code, with a search for lower electronic states and Bader charges (96 atoms): 1,860 s on 8 vCPUs (AMD EPYC).", "the phases, bands and saddle relaxed again in r²SCAN, in our DFT code, with steps from PET-MAD (96 atoms): 2,315 s on 4 vCPUs (AMD EPYC).", "tighter r²SCAN relaxations of the phases in our DFT code (96 atoms): 604 s on 8 vCPUs (Intel Xeon).", "r²SCAN single points in our DFT code, with a search for lower electronic states (96 atoms): 853 s on 8 vCPUs (AMD EPYC).", "the phases, bands and saddle relaxed again in PBEsol, in our DFT code, with steps from PET-MAD (96 atoms): 1,787 s on 4 vCPUs (AMD EPYC).", "tighter PBEsol relaxations of the phases in our DFT code (96 atoms): 528 s on 8 vCPUs (Intel Xeon).", "PBEsol single points in our DFT code, with a search for lower electronic states (96 atoms): 385 s on 8 vCPUs (AMD EPYC).", "the phases, bands and saddle relaxed again in LDA, in our DFT code, with steps from PET-MAD (96 atoms): 3,149 s on 4 vCPUs (AMD EPYC).", "tighter LDA relaxations of the phases in our DFT code (96 atoms): 356 s on 8 vCPUs (Intel Xeon).", "LDA single points in our DFT code, with a search for lower electronic states (96 atoms): 384 s on 8 vCPUs (AMD EPYC).", "HSE06 single points in our DFT code, with a search for lower electronic states (96 atoms): 137 s on one H200.", "r²SCAN+rVV10 single points in our DFT code, with a search for lower electronic states (96 atoms): 90 s on 16 vCPUs (AMD EPYC).", "HSE06 single points in our DFT code, with a search for lower electronic states (96 atoms): 113 s on one H100."]}